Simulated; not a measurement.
{"formula": "Mn4Rh4Pt5", "space_group": "I4/m", "property": "electric field gradients and quadrupole couplings", "method": {"name": "r²SCAN", "program": "dft", "known_error": "These runs use the DFT code's usual PAW data, as the ground state did."}, "notes": ["The gradients are for atoms at rest. Vzz is the tensor's principal value of largest size. A coupling is the size of eQVzz/h, for the isotope's tabulated quadrupole moment Q (Stone, IAEA, INDC(NDS)-0833, 2021). A site's number counts its element's sites in the structure's order.", "Spin–orbit coupling is left out, which can move the gradients at and beside Pt. In our tests it moved some heavy elements' by next to nothing, and Bi's in Bi₂Se₃ by over half.", "The gradients are those of the magnetic state, whose order, uneven filling of the orbitals or slight distortion can give a site a gradient or an asymmetry that the structure's symmetry forbids. Where it makes a site's atoms differ, the largest is given. An NQR line leaves out the hyperfine field of that order, which would split it.", "The remaining notes are on the crystal's structure and ground state.", "r²SCAN can give a metal moments that are too large, or that the real one lacks, and can choose the wrong order."], "caution": "Some of these results are doubtful; see the notes after them.", "structure": {"cell": {"a": 9.834, "c": 3.877}, "sites": [["Mn", "8h", 0.15, 0.232, 0], ["Rh", "8h", 0.0763, 0.6132, 0], ["Pt", "2a", 0, 0, 0], ["Pt", "8h", 0.304, 0.4559, 0]], "relaxed_in": "r²SCAN", "starting_structure": "a calculated one from the Alexandria database"}, "values": {"sites": {"Mn": {"Vzz_1e21_V_per_m2": -1.31, "asymmetry": 0.27, "isotope": "55Mn", "quadrupole_coupling_size_MHz": 10.5, "highest_NQR_line_MHz": 3.1}, "Rh": {"Vzz_1e21_V_per_m2": -1.79, "asymmetry": 0.34}, "Pt1": {"Vzz_1e21_V_per_m2": -4.27, "asymmetry": 0.0, "Vzz_axis": "along c"}, "Pt2": {"Vzz_1e21_V_per_m2": 3.08, "asymmetry": 0.55, "Vzz_axis": "at right angles to c"}}}, "ground_state": {"method": "r²SCAN", "program": "dft", "energy_above_hull_meV_per_atom": 69, "magnetic_order": "antiferromagnetic"}, "notes_on_the_results": {"notes": ["By Löwdin's projections in the DFT code, Pt1's d orbitals hold 9.03 electrons, and dxy + dx²−y² − (dxz + dyz)/2 − dz² is +0.07, with z along the axis of Vzz; Pt2's d orbitals hold 9.01 electrons, and dxy + dx²−y² − (dxz + dyz)/2 − dz² is −0.07, with z along the axis of Vzz. These counts move charge from anions to cations, so they compare only between sites with like neighbours, and to about 0.03 electron. A positive imbalance makes Vzz more positive, but uneven p orbitals, which aren't counted, often outweigh it.", "The gradient at Pt1 and Pt2 is what is left of large parts that cancel.", "At Mn and Rh, a coarser mesh of k-points may change the gradient by up to a quarter, or by 0.04 × 10²¹ V/m² where it is small.", "We haven't compared a gradient at Pt1 and Pt2 with measurement, so the known error doesn't cover it."]}, "run_times": {"this_property": ["r²SCAN single point with electric field gradients (26 atoms, 256 k-points, spin-polarised): 74 s on 16 vCPUs (Intel Xeon).", "r²SCAN single point with electric field gradients on a coarser k-mesh as a check (26 atoms, 126 k-points, spin-polarised): 36 s on 16 vCPUs (Intel Xeon).", "r²SCAN single point (26 atoms, 252 k-points, spin-polarised): 59 s on 16 vCPUs (Intel Xeon).", "Together these used 45 vCPU-minutes."]}}